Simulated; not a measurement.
{"formula": "MgIn8", "space_group": "I4/mmm", "property": "orbital make-up of the electronic states", "method": {"name": "r²SCAN, with Löwdin's projections of the states", "program": "our DFT code", "known_error": "In our tests on 61 crystals, our DFT code and VASP agreed within 0.05 eV on a centre and 1 point on a share nine times in ten, but another choice of orbitals often changes a share by 10 to 60% of itself, and typically moves a centre by 0.1 eV, or by 0.3 for an early metal's d and 0.7 for a metal's p."}, "notes": ["Our DFT code projects the states on free atoms' orbitals, made orthogonal by Löwdin's method, and our own script averages over energy, so counts and shares are approximate.", "A shell's centre is the mean energy of the middle 80% of its filled states, over all its element's atoms, and its marks are the means around their 10% and 90% points. Its count includes its share of the bonds, so a formally empty shell has one too.", "Energies are from the Fermi level, and states are counted down to −17 eV. A shell may have gaps between its marks, so its centre is a mean and needn't be a level. Weight in a distant band can pull a mark far out, and the centre too.", "Densities of states are of both spins, and are converged to about 5%, except beside narrow peaks and in dips. Those at the Fermi level are averaged over about 0.1 eV, so beside a steep edge they take in its tail.", "The rest of the states lies in shells that aren't named, such as most elements' outer s, or in no orbital, as between the atoms. Most metals' empty p shells aren't projected on, so their neighbours' counts and shares take in part of that weight.", "These states are calculated without spin–orbit coupling, which would split In 5p."], "values": {"filled_shells": {"In 5s": {"electrons_per_atom": 1.3, "centre_eV": -4.62, "lower_mark_eV": -8.5, "upper_mark_eV": -1.0}, "In 5p": {"electrons_per_atom": 1.8, "centre_eV": -3.58, "lower_mark_eV": -7.8, "upper_mark_eV": -0.6}}, "states_at_the_fermi_level_per_eV_per_atom": null, "mean_states_per_eV_per_atom_in_ranges_from_the_fermi_level": {"−1.5 to 0 eV": 0.42, "−0.3 to 0 eV": 0.39, "0 to 0.3 eV": 0.39, "0 to 1.5 eV": 0.45}, "shares_at_the_fermi_level_percent": {"In 5p": 62, "In 5s": 31, "the rest": 7}, "states_at_the_fermi_level_per_eV_per_atom_of_its_element": null}, "structure": {"cell": {"a": 9.894, "c": 4.666}, "sites": [["Mg", "2a", 0, 0, 0], ["In", "8h", 0.3359, 0.3359, 0], ["In", "8i", 0.3305, 0, 0]], "relaxed_in": "r²SCAN", "starting_structure": "a calculated one from the Alexandria database"}, "ground_state": {"method": "r²SCAN", "program": "our DFT code", "energy_above_hull_meV_per_atom": 24, "magnetic_order": "none"}, "notes_on_the_results": {"notes": ["No value is given for the states at the Fermi level, since the k-mesh may be too coarse for them.", "Within 1.5 eV of the Fermi level the density of states, per eV and atom and averaged over about 0.1 eV, is highest (0.51) at +1.20 eV. Within 1.5 eV of the Fermi level it is lowest (0.33) at the lower end of that range."]}, "run_times": {"this_property": ["Our DFT code, r²SCAN single point with density of states (9 atoms, 9×9×9 k-mesh, 16×16×16 k-mesh for the density of states): 34 s on 16 vCPUs (AMD EPYC)."]}}